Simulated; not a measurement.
{"formula": "AsTeSe2", "space_group": "P1", "property": "orbital make-up of the electronic states", "method": {"name": "r²SCAN+rVV10, with Löwdin's projections of the states", "program": "our DFT code", "known_error": "In our tests on 61 crystals, our DFT code and VASP agreed within 0.05 eV on a centre and 1 point on a share nine times in ten, but another choice of orbitals often changes a share by 10 to 60% of itself, and typically moves a centre by 0.1 eV, or by 0.3 for an early metal's d and 0.7 for a metal's p."}, "notes": ["Our DFT code projects the states on free atoms' orbitals, made orthogonal by Löwdin's method, and our own script averages over energy, so counts and shares are approximate.", "A shell's centre is the mean energy of the middle 80% of its filled states, over all its element's atoms, and its marks are the means around their 10% and 90% points. Its count includes its share of the bonds, so a formally empty shell has one too.", "Energies are from the valence-band top, and states are counted down to −17 eV. A shell may have gaps between its marks, so its centre is a mean and needn't be a level. Weight in a distant band can pull a mark far out, and the centre too.", "The shares of the highest filled and the lowest empty state are means over any states that are degenerate with them. Those within 0.3 eV can differ, since a flatter band nearby can outweigh that state.", "The rest of the states lies in shells that aren't named, such as most elements' outer s, or in no orbital, as between the atoms.", "These states are calculated without spin–orbit coupling, which would split Se 4p and Te 5p.", "The remaining notes are on the crystal's structure and ground state.", "Without spin–orbit coupling, a narrow gap in r²SCAN+rVV10 of a compound of Sb, Te, Hg or Tl can be too wide as well as too narrow."], "caution": "The crystal's structure or ground state is in some doubt; see the notes after the results.", "structure": {"cell": {"a": 4.731, "b": 6.494, "c": 9.32, "alpha": 83.84, "beta": 103.87, "gamma": 113.53}, "sites": [["As", "1a", 0, 0, 0], ["As", "1a", 0.3457, 0.4919, 0.7896], ["Te", "1a", 0.1882, 0.0903, 0.4046], ["Te", "1a", 0.127, 0.4928, 0.3755], ["Se", "1a", -0.1098, 0.4771, 0.5986], ["Se", "1a", 0.0659, 0.3917, -0.0098], ["Se", "1a", 0.5315, 0.8936, 0.8015], ["Se", "1a", 0.7211, 0.8827, 0.1993]], "relaxed_in": "r²SCAN+rVV10", "starting_structure": "a calculated one from the Alexandria database"}, "values": {"filled_shells": {"As 4s": {"electrons_per_atom": 1.8, "centre_eV": -10.79, "lower_mark_eV": -15.2, "upper_mark_eV": -3.8}, "As 4p": {"electrons_per_atom": 2.9, "centre_eV": null, "lower_mark_eV": null, "upper_mark_eV": -1.7}, "Te 5s": {"electrons_per_atom": 1.9, "centre_eV": -11.05, "lower_mark_eV": -14.0, "upper_mark_eV": -6.6}, "Te 5p": {"electrons_per_atom": 3.9, "centre_eV": -2.74, "lower_mark_eV": -6.6, "upper_mark_eV": -0.6}, "Se 4p": {"electrons_per_atom": 4.3, "centre_eV": -3.0, "lower_mark_eV": -6.6, "upper_mark_eV": -0.9}}, "shares_within_0.3_eV_of_the_valence_band_top_percent": {"Se 4p": 44, "Te 5p": 41, "As 4p": 9, "As 4s": 3, "the rest": 2}, "shares_within_0.3_eV_of_the_conduction_band_bottom_percent": {"Te 5p": 47, "Se 4p": 22, "As 4p": 17, "Te 5s": 4, "As 4s": 1, "the rest": 8}, "shares_of_the_highest_filled_state_percent": {"Se 4p": 44, "Te 5p": 39, "As 4p": 10, "As 4s": 4, "the rest": 2}, "shares_of_the_lowest_empty_state_percent": {"Te 5p": 50, "Se 4p": 19, "As 4p": 17, "Te 5s": 6, "the rest": 7}}, "ground_state": {"method": "r²SCAN+rVV10", "program": "our DFT code", "energy_above_hull_meV_per_atom": 67, "magnetic_order": "none"}, "notes_on_the_results": {"notes": ["Part of As 4p lies far down, among the s bands, which pull its lower mark down to −10.9 eV, and can pull its centre too, which comes out at −4.28 eV, so neither is given as a value.", "The remaining notes are on the crystal's structure and ground state.", "The crystal's relaxation moved far from the starting structure."]}, "run_times": {"this_property": ["Our DFT code, r²SCAN+rVV10 single point with density of states (8 atoms, 90 k-points, 780-point k-mesh for the density of states): 57 s on 16 vCPUs (AMD EPYC)."]}}